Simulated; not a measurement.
{"formula": "Li2SrVCl6", "space_group": "R3", "property": "refractive index and optical absorption", "method": {"name": "r²SCAN+U by independent particles, moved to HSE06's gap, without excitons, local fields, phonons or spin–orbit coupling", "program": "dft", "known_error": "We have no test on magnets, and in our tests on 54 other crystals with direct gaps over 1.2 eV, it missed the refractive index measured below the gap by 3% on average."}, "notes": ["In a magnet one shift for all transitions is crude, and those within an ion's own shell, which colour many such crystals, are missing.", "The onsets share the error of HSE06's gap. In our tests on 44 magnetic insulators of 3d metals, HSE06 missed the measured gap, mostly an edge of absorption, by 0.7 eV on average, and was usually too wide.", "Coordinates of k are in the reciprocal axes of the conventional cell.", "The remaining notes are on the crystal's structure and ground state.", "In our tests on five chlorides and bromides, the gap in r²SCAN with a U was up to 1.5 eV too narrow.", "r²SCAN+U can choose the wrong magnetic order, or give one to a crystal that really has none."], "caution": "The crystal's structure or ground state is in some doubt; see the notes after the results.", "values": {"refractive_index_at_long_wavelengths": 1.71, "electronic_permittivity": 2.91, "refractive_index_at_589_nm": 1.73, "birefringence_at_long_wavelengths": 0.004, "birefringence_at_589_nm": 0.004, "abbe_number": 48, "onset_of_direct_absorption_at_1_per_μm_eV": 4.55, "onset_above_band_gap_eV": 0.09, "onset_of_direct_absorption_at_10_per_μm_eV": 6.9, "direct_absorption_at_589_nm_per_μm": 0, "efficiency_of_an_ideal_solar_cell_0.5_μm_thick_by_direct_absorption_percent": 0.0}, "structure": {"cell": {"a": 6.592, "c": 18.139}, "sites": [["Li", "3a", 0, 0, 0], ["Li", "3a", 0, 0, 0.4864], ["Sr", "3a", 0, 0, 0.1995], ["V", "3a", 0, 0, 0.6871], ["Cl", "9b", 0.0025, 0.3328, 0.7589], ["Cl", "9b", 0.0173, 0.6211, 0.2673]], "relaxed_in": "r²SCAN+U (U = 1 eV on V)", "starting_structure": "a calculated one from the Alexandria database"}, "ground_state": {"method": "r²SCAN+U", "program": "dft", "energy_above_hull_meV_per_atom": 53, "magnetic_order": "ferromagnetic", "kind_of_order_is_decided_in_this_method": false}, "notes_on_the_results": {"notes": ["Every transition is moved up by 1.09 eV, which makes the least direct gap 4.48 eV, as in HSE06. That is also its band gap, to within 0.02 eV.", "The transition across r²SCAN+U's least direct gap, at the zone-boundary point k = (0, 0.5, 1), is forbidden or nearly so: its Kane energy 2|p|²/m is under 0.01 eV. No transition at that point up to 3.0 eV higher has a mean Kane energy of 1 eV.", "The polarisations' onsets lie close together: their spread, from where one reaches 1 per μm to where all do, is 0.01 eV.", "Up to 11 eV, the mean ε₂, smoothed by 0.1 eV, has peaks of 3.9 at 9.0 eV and 4.3 at 10.0 eV.", "The remaining notes are on the crystal's structure and ground state.", "The magnetic order is undecided, since the lowest states are too close to rank with confidence.", "The gap depends on the order: in r²SCAN+U and on the same k-points, another state, with opposed spins and no net moment, has a gap that is 0.09 eV wider."]}, "run_times": {"this_property": ["HSE06 single point with band energies (10 atoms, 25 k-points, bands at 3 k-points, spin-polarised): 25 s on 16 vCPUs (Intel Xeon).", "r²SCAN+U single point with independent-particle optics (10 atoms, 200 k-points, 90 bands, k·p interpolation between the k-points, spin-polarised): 36 s on 16 vCPUs (Intel Xeon).", "r²SCAN+U single point with independent-particle optics (10 atoms, 200 k-points, 1 k-point for the optics, 30 empty bands, spin-polarised): 18 s on 16 vCPUs (Intel Xeon).", "Together these used 21 vCPU-minutes."]}}